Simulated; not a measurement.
{"material": "Fm-3m LaTe(100) on Im-3m Fe(100)", "family": "joints between two conductors", "design": {"substrate": "Fe", "film": "LaTe", "fit": 1}, "method": "One abrupt interface between two stoichiometric slabs in vacuum, at 0 K, with the film strained to the substrate. Indices are on the axes of each space group's standard setting. Each crystal was relaxed beforehand in r²SCAN+rVV10 in VASP. The learned potential PET-MAD ranked its faces and endings, and with D3 chose the arrangement, and but for magnetic metals and some other magnets set the film's thinning and inner displacements and each slab's far face, which DFT holds as they are. r²SCAN+rVV10 in our DFT code (PAW, 480 eV, dipole correction) relaxed up to 6 Å on each side of the interface, and the same atoms of each slab alone, for up to three pairs of endings. The values are those of the pair with the highest work of separation less the cost of its two cuts, which is the potential's less what the bare slabs gain in DFT.", "check_against_measurements": {"summary": "The works were compared with published values for 30 pairs. The 6 pairs of solid elements, whose values rest on estimated surface energies, were 0.27 J/m² off (root mean square), but the 24 of a metal on a carbide, nitride or boride, mostly measured as liquid drops and then raised by 28% (the median by which the solid metals' calculated surface energies exceed their liquids' measured surface tensions), were 1.3 J/m² too high on average, and their differences hardly beat predicting none (1.15 against 1.26 J/m²). The work functions of 41 faces, nearly all of elements, were 0.31 eV off, and 0.11 eV too low on average. Works between other compounds, and the distance, are unchecked. About a fifth of the library was added after this comparison: most of its magnets, ordered alloys and semimetals, every crystal of over 24 atoms, and those with Pr, Nd or a noble gas.", "properties": {"work of separation": {"bar": "missed, with an error in a change of 1.18 J/m², against a bar of 0.45 and 1.44 for predicting no change", "least_change_taken_as_resolved": "1.45 J/m²"}, "contact potential": {"bar": "missed, with an error in a change of 0.41 eV, against a bar of 0.30 and 0.82 for predicting no change", "least_change_taken_as_resolved": "0.45 eV"}}}, "warnings": ["Nothing tests how far the two crystals would react in time, or whether this interface could be grown. Other faces, endings or oxygen contents can give very different values."], "substrate": {"formula": "Fe", "space_group": "Im-3m", "lattice_lengths_A": [2.855, 2.855, 2.855], "face": "(100)", "cells_in_the_ending": 1, "outer_planes_before_relaxing": "Fe, Fe at 1.4 Å, Fe at 2.9 Å", "bare_work_function_eV": 3.82}, "film": {"formula": "LaTe", "space_group": "Fm-3m", "lattice_lengths_A": [6.466, 6.466, 6.466], "face": "(100)", "cells_in_the_ending": 1, "outer_planes_before_relaxing": "LaTe, LaTe at 3.2 Å", "on_the_relaxed_bare_face": "each element's outermost atom lies at a depth of 0.0 Å for Te and 0.5 Å for La", "note": "The lattice lengths are the unstrained crystal's, and the bare levels the strained film's.", "bare_work_function_eV": 2.91}, "fit": "2 cells of LaTe(100) on 5 of Fe(100), with [010] along [02-1], in 40.8 Å² and 61 atoms; the film is strained by −1.3% and −1.3% in the plane and +0.6% along its normal", "values": {"work_of_separation_J_per_m2": 1.46, "shortest_distance_across_A": 2.41, "contact_potential_eV": -0.91}, "standard_errors": {}, "definitions": {"work_of_separation_J_per_m2": "The energy to part the interface into two relaxed slabs, with the film still strained.", "shortest_distance_across_A": "The shortest distance between an atom of the substrate and one of the film.", "contact_potential_eV": "The film's work function less the substrate's, on the bare faces that join."}, "search": ["the learned potential PET-MAD, with D3's dispersion, relaxed 32 placings, and has a work of separation of 2.23 J/m² for this one", "LaTe ends, before relaxing and in one cell of its face, in LaTe, LaTe at 3.2 Å", "the potential has no spin, and was given Cr in place of Fe", "in the search, ferromagnetic Fe kept its bulk's structure throughout"], "other_endings": [], "bonding": "shortest distance across 2.41 Å (La–Fe, the film's atom first); contacts within 1.17 times their covalent radii and 0.7 Å of both atoms' shortest: La–Fe 14.7 per nm² at 2.41–3.67 Å, Te–Fe 9.8 per nm² at 2.80 Å", "structure": {"cell_A": [[2.855, 5.71, 0.0], [-5.71, 2.855, 0.0], [0.0, 0.0, 38.4]], "symbols": "Fe Fe Fe Fe Fe Fe Fe Fe Fe Fe Fe Fe Fe Fe Fe Fe Fe Fe Fe Fe Fe Fe Fe Fe Fe Fe Fe Fe Fe Fe Fe Fe Fe Fe Fe Fe Fe Fe Fe Fe Fe Fe Fe Fe Fe La Te La Te La Te La Te La Te La Te La Te La Te", "substrate_atoms": 45, "positions_from_the_learned_potential_A": [[-2.86, 2.86, 7.38], [-1.43, 4.28, 8.8], [-2.86, 2.86, 10.23], [-1.43, 4.28, 11.66], [-2.86, 2.86, 13.09], [-1.43, 4.28, 14.51], [-2.86, 2.86, 15.94], [-1.43, 4.28, 17.37], [-2.86, 2.86, 18.8], [-2.86, 5.71, 7.38], [-1.43, 7.14, 8.8], [-2.86, 5.71, 10.23], [-1.43, 7.14, 11.66], [-2.86, 5.71, 13.09], [-1.43, 7.14, 14.51], [-2.86, 5.71, 15.94], [-1.43, 7.14, 17.37], [-2.86, 5.71, 18.8], [0.0, 0.0, 7.38], [-4.28, 4.28, 8.8], [0.0, 0.0, 10.23], [-4.28, 4.28, 11.66], [0.0, 0.0, 13.09], [-4.28, 4.28, 14.51], [0.0, 0.0, 15.94], [-4.28, 4.28, 17.37], [0.0, 0.0, 18.8], [0.0, 2.86, 7.38], [1.43, 4.28, 8.8], [0.0, 2.86, 10.23], [1.43, 4.28, 11.66], [0.0, 2.86, 13.09], [1.43, 4.28, 14.51], [0.0, 2.86, 15.94], [1.43, 4.28, 17.37], [0.0, 2.86, 18.8], [0.0, 5.71, 7.38], [-1.43, 1.43, 8.8], [0.0, 5.71, 10.23], [-1.43, 1.43, 11.66], [0.0, 5.71, 13.09], [-1.43, 1.43, 14.51], [0.0, 5.71, 15.94], [-1.43, 1.43, 17.37], [0.0, 5.71, 18.8], [-4.26, 5.71, 30.59], [-1.4, 4.29, 31.02], [-1.41, 4.28, 27.68], [-4.27, 5.71, 27.5], [1.41, 2.85, 24.29], [-1.44, 4.29, 24.46], [-1.44, 4.28, 21.23], [1.43, 2.86, 21.1], [-2.83, 1.43, 30.59], [-5.69, 2.86, 31.02], [-5.69, 2.85, 27.68], [-2.84, 1.43, 27.5], [-0.01, 7.14, 24.29], [2.85, 5.71, 24.34], [-5.71, 2.85, 21.07], [-0.0, 7.13, 21.1]], "relaxed_positions_A": [[-2.86, 2.86, 7.38], [-1.43, 4.28, 8.8], [-2.86, 2.86, 10.23], [-1.43, 4.28, 11.66], [-2.86, 2.86, 13.09], [-1.43, 4.28, 14.51], [-2.84, 2.86, 15.94], [-1.43, 4.28, 17.5], [-3.01, 2.75, 18.81], [-2.86, 5.71, 7.38], [-1.43, 7.14, 8.8], [-2.86, 5.71, 10.23], [-1.43, 7.14, 11.66], [-2.86, 5.71, 13.09], [-1.42, 7.14, 14.5], [-2.85, 5.69, 15.94], [-1.43, 7.1, 17.33], [-2.96, 5.87, 18.81], [0.0, 0.0, 7.38], [-4.28, 4.28, 8.8], [0.0, 0.0, 10.23], [-4.28, 4.28, 11.66], [0.0, 0.0, 13.09], [-4.28, 4.29, 14.5], [-0.0, -0.0, 15.9], [-4.25, 4.28, 17.33], [0.0, -0.0, 18.59], [0.0, 2.86, 7.38], [1.43, 4.28, 8.8], [0.0, 2.86, 10.23], [1.43, 4.28, 11.66], [0.0, 2.86, 13.09], [1.43, 4.28, 14.5], [-0.01, 2.87, 15.94], [1.39, 4.29, 17.33], [0.11, 2.7, 18.81], [0.0, 5.71, 7.38], [-1.43, 1.43, 8.8], [0.0, 5.71, 10.23], [-1.43, 1.43, 11.66], [0.0, 5.71, 13.09], [-1.43, 1.43, 14.5], [-0.02, 5.7, 15.94], [-1.42, 1.46, 17.33], [0.16, 5.82, 18.81], [-4.28, 5.71, 30.74], [-1.42, 4.28, 31.18], [-1.43, 4.28, 27.83], [-4.29, 5.71, 27.65], [1.43, 2.85, 24.5], [-1.43, 4.28, 24.5], [-1.43, 4.28, 21.16], [1.43, 2.85, 21.28], [-2.85, 1.43, 30.74], [-5.71, 2.86, 31.18], [-5.71, 2.85, 27.83], [-2.86, 1.43, 27.65], [-0.0, 7.14, 24.5], [2.85, 5.71, 24.41], [-5.71, 2.85, 21.0], [-0.0, 7.14, 21.28]], "largest_force_eV_per_A": 0.062}, "run_times": ["structure search with the learned potential PET-MAD and D3 (61 atoms): 72 s on 16 vCPUs (AMD EPYC).", "r²SCAN+rVV10 relaxation of a slab in our DFT code, 3 runs (16 to 61 atoms): 38 to 1,048 s each on 16 vCPUs (AMD EPYC).", "r²SCAN+rVV10 single point of a slab in our DFT code, 3 runs (16 to 61 atoms): 14 to 313 s each on 16 vCPUs (AMD EPYC)."]}